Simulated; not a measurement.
{"formula": "Na3HoSc2Se6", "space_group": "C2/m", "property": "effective masses", "method": {"name": "r²SCAN without spin–orbit coupling or phonons, as the bare bands' conductivity masses, averaged over each edge's carriers at 300 K", "program": "Our DFT code and BoltzTraP2 26.3.1", "known_error": "We have no test with 4f electrons in the core, and in our tests against HSE06 with spin–orbit coupling, r²SCAN's mean masses were 8% off for the electrons of 12 semiconductors and 13% off for the holes of nine, which were mostly too light."}, "notes": ["A carrier's mass is the harmonic mean over directions.", "The distance to the next band is the least at one k-point, among the states within 0.1 eV of the edge.", "Real 4f levels, which are left out, can lie within the gap, and then take the place of a band edge.", "Coordinates of k are in the reciprocal axes of the conventional cell.", "The remaining notes are on the crystal's structure and ground state.", "Ho is calculated as trivalent, with its 4f electrons held in the core, so their moment and levels are left out. Its PAW file is pslibrary's, regenerated with an added f projector that was set by agreement with VASP.", "The gap in r²SCAN is typically 20 to 30% too narrow, by our tests."], "values": {"electron_mass_mₑ": 0.7, "electron_masses_by_direction_mₑ": {"along b": 0.57, "at 5° from a": 0.62, "at 5° from the normal to the ab plane": 1.1}, "electron_density_of_states_mass_mₑ": 1.6, "effective_density_of_conduction_states_at_300_K_per_cm3": 5.2e+19, "conduction_bottom_at": "zone-boundary point k = (0, 1, 0)", "distance_to_the_next_conduction_band_eV": 0.24, "hole_mass_mₑ": 0.65, "hole_masses_by_direction_mₑ": {"along b": 0.46, "along a": 0.46, "normal to the ab plane": 4.2}, "hole_density_of_states_mass_mₑ": 1.4, "effective_density_of_valence_states_at_300_K_per_cm3": 4e+19, "valence_top_at": "Γ", "distance_to_the_next_valence_band_eV": 0.0}, "structure": {"cell": {"a": 6.907, "b": 11.966, "c": 7.268, "beta": 108.5}, "sites": [["Na", "2a", 0, 0, 0], ["Na", "4g", 0, 0.3354, 0], ["Ho", "2d", 0, 0.5, 0.5], ["Sc", "4h", 0, 0.167, 0.5], ["Se", "4i", 0.2305, 0, 0.723], ["Se", "8j", 0.2464, 0.3281, 0.7228]], "relaxed_in": "r²SCAN", "starting_structure": "a calculated one from the Alexandria database"}, "ground_state": {"method": "r²SCAN", "program": "our DFT code", "energy_above_hull_meV_per_atom": 5, "magnetic_order_without_4f_moments": "none"}, "notes_on_the_results": {"notes": ["Two bands meet at the valence top, to within 5 meV."]}, "run_times": {"this_property": ["Our DFT code, r²SCAN single point with band energies, 6 runs (12 atoms, 36 k-points): from 5 s (bands at 64 k-points) to 23 s (bands at 320 k-points) on 16 vCPUs, summing to 74 s.", "BoltzTraP2, band interpolation and Boltzmann transport (12 atoms, 6 bands, 693 irreducible k-points): 25 s on 4 vCPUs (Intel Xeon).", "Together these used 21 vCPU-minutes."]}}